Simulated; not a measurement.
{"formula": "Pb4FeSb6S14", "space_group": "P2_1/c", "property": "refractive index and optical absorption", "method": {"name": "r²SCAN by independent particles, moved to HSE06's gap, without excitons, local fields, phonons or spin–orbit coupling", "program": "dft", "known_error": "We have no test on magnets, and in our tests on 54 other crystals with direct gaps over 1.2 eV, it missed the refractive index measured below the gap by 3% on average."}, "notes": ["Spin–orbit coupling, which is left out, may change the gap and this spectrum.", "HSE06 can open a false gap in a magnetic chalcogenide, pnictide or intermetallic compound of V, Cr, Fe, Co or Ni that is really a metal, or make a real gap far too wide: in one of our tests three times the measured one.", "The onsets share the error of HSE06's gap. In our tests on 44 magnetic insulators of 3d metals, HSE06 missed the measured gap, mostly an edge of absorption, by 0.7 eV on average, and was usually too wide.", "The remaining notes are on the crystal's structure and ground state.", "r²SCAN's large moments can open a gap in a chalcogenide or pnictide of Fe, Co or Ni that is really a metal, as FeSe is, though a real gap may also be over twice as wide.", "r²SCAN can choose the wrong magnetic order, or give one to a crystal that really has none."], "caution": "Some of these results are doubtful; see the notes after them.", "values": {"refractive_index_at_long_wavelengths": 3.0, "electronic_permittivity": 9.02, "refractive_index_at_589_nm": 3.36, "refractive_index_at_589_nm_by_polarisation": {"along b": 3.13, "nearly perpendicular to the ab plane": 3.39, "at 4° from a": 3.54}, "birefringence_at_long_wavelengths": 0.253, "birefringence_at_589_nm": 0.418, "abbe_number": null, "onset_of_direct_absorption_at_1_per_μm_eV": 2.44, "onset_above_band_gap_eV": 0.61, "onset_of_direct_absorption_at_10_per_μm_eV": 3.07, "direct_absorption_at_589_nm_per_μm": 0.35, "efficiency_of_an_ideal_solar_cell_0.5_μm_thick_by_direct_absorption_percent": 12.7}, "structure": {"cell": {"a": 4.095, "b": 19.409, "c": 15.75, "beta": 92.14}, "sites": [["Pb", "4e", 0.0403, 0.1387, 0.1792], ["Pb", "4e", 0.0717, 0.2438, 0.4207], ["Fe", "2a", 0, 0, 0], ["Sb", "4e", 0.3544, 0.6611, 0.8751], ["Sb", "4e", 0.3591, 0.5548, 0.1052], ["Sb", "4e", 0.3918, 0.0579, 0.8172], ["S", "4e", 0.0133, 0.6017, 0.5831], ["S", "4e", 0.0303, 0.0083, 0.2844], ["S", "4e", 0.0572, 0.1062, 0.4985], ["S", "4e", 0.1039, 0.2027, 0.7172], ["S", "4e", 0.4107, 0.7304, 0.4538], ["S", "4e", 0.4382, 0.6617, 0.1869], ["S", "4e", 0.4726, 0.5449, 0.4064]], "relaxed_in": "r²SCAN", "starting_structure": "a measured one from the Crystallography Open Database"}, "ground_state": {"method": "r²SCAN", "program": "dft", "energy_above_hull_meV_per_atom": 14, "magnetic_order": "antiferromagnetic", "kind_of_order_is_decided_in_this_method": false}, "notes_on_the_results": {"notes": ["Every transition is moved up by 1.09 eV, which makes the least direct gap 1.99 eV, as in HSE06. The band gap in HSE06 is 1.83 eV, and without phonons nothing is absorbed between the two.", "The transition across r²SCAN's least direct gap, at Γ, is forbidden or nearly so: its Kane energy 2|p|²/m is under 0.01 eV. The first transition at that point whose mean Kane energy is 1 eV or more lies 1.08 eV higher.", "Direct absorption that is under 1 per μm, but can still matter in a thick piece, begins at the least direct gap of 1.99 eV.", "Some polarisation reaches 1 per μm at 2.13 eV, and at 2.78 eV all of them do, a spread of 0.65 eV. The first polarisation lies nearly perpendicular to the bc plane and the last along b, 90° apart. In between, the strongest absorption falls back to 0.76 per μm, at 2.30 eV.", "Up to 9 eV, the mean ε₂, smoothed by 0.1 eV, has a peak of 15 at 4.4 eV.", "Light of 589 nm lies above the direct gap, so the index there is the real part of a complex one, which we haven't tested and which can change fast with the wavelength. The mean index rises by 0.3285 from 656 to 486 nm, for an Abbe number of 7.2, which doesn't count, since the crystal absorbs at or near those wavelengths.", "Sunlight (AM1.5G) offers 18.8 mA/cm² above the band gap of 1.83 eV, of which a film 500 nm thick on a mirror, with no reflection at its front, absorbs 9.1 by direct transitions. With only the radiative loss of a perfect absorber with that gap, a film's efficiency would be 12.7%. That is as uncertain as the absorption near the edge.", "The shift exceeds the gap that it corrects, so the strength of the absorption near the edge is uncertain. Where that absorption is strong, the index is uncertain too, even at long wavelengths. In a magnet one shift for all transitions is crude, and those within an ion's own shell, which colour many such crystals, are missing. With Pb, spin–orbit coupling could lower the edge by anything from almost nothing to about 1.2 eV, and no value from this spectrum is corrected for that. If p, d or f levels of Pb and Sb form a band edge, spin–orbit coupling mixes them, which can brighten a weak or forbidden transition, though not one that parity forbids, and can shrink the spread between polarisations.", "The remaining notes are on the crystal's structure and ground state.", "The magnetic order is undecided, since the lowest states are too close to rank with confidence."]}, "run_times": {"this_property": ["HSE06 single point with band energies (50 atoms, 4 k-points, bands at 10 k-points, spin-polarised): 5.9 min on 32 vCPUs (AMD EPYC).", "r²SCAN single point with independent-particle optics (50 atoms, 40 k-points, 20-point k-mesh for the optics, 482 bands, k·p interpolation between the k-points, spin-polarised): 6.5 min on 16 vCPUs (Intel Xeon).", "r²SCAN single point with independent-particle optics, with its SCF unconverged (50 atoms, 40 k-points, 1 k-point for the optics, 84 empty bands, spin-polarised): 28 min on 16 vCPUs (Intel Xeon).", "r²SCAN single point with independent-particle optics (50 atoms, 40 k-points, 1 k-point for the optics, 84 empty bands, spin-polarised): 13 min on 16 vCPUs (Intel Xeon).", "Together these used 16 vCPU-hours."]}}